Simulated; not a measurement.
{"formula": "C4H8N16O2", "space_group": "P-1", "property": "band gap", "method": {"name": "HSE06, without phonons or spin–orbit coupling, but for the values that name the coupling", "program": "dft", "known_error": ""}, "notes": ["Coordinates of k are in the reciprocal axes of the conventional cell."], "caution": "The crystal's structure or ground state is in some doubt; see the notes after the results.", "values": {"band_gap_eV": 2.47, "gap_type": "direct", "valence_top_at": "zone-boundary point k = (0.5, 0, −0.5)", "conduction_bottom_at": "zone-boundary point k = (0.5, 0, −0.5)", "least_direct_gap_eV": 2.47, "band_gap_with_spin_orbit_eV": 2.47}, "structure": {"cell": {"a": 8.309, "b": 8.489, "c": 9.893, "alpha": 85.5, "beta": 112.89, "gamma": 117.83}, "sites": [["C", "2i", 0.0452, 0.0778, 0.3623], ["C", "2i", 0.2184, 0.3972, 0.0019], ["C", "2i", 0.2049, 0.5015, 0.1893], ["C", "2i", 0.3723, 0.871, 0.7553], ["H", "2i", 0.0606, 0.635, 0.3565], ["H", "2i", 0.028, 0.4187, 0.3518], ["H", "2i", 0.0786, 0.8148, 0.0616], ["H", "2i", 0.2151, 0.5722, 0.4982], ["H", "2i", 0.274, 0.375, 0.9269], ["H", "2i", 0.3898, 0.3776, 0.7509], ["H", "2i", 0.4125, 0.6882, 0.3794], ["H", "2i", 0.459, 0.2232, 0.8305], ["O", "2i", 0.0218, 0.2165, 0.7043], ["O", "2i", 0.3229, 0.5872, 0.6775], ["N", "2i", 0.0275, 0.3653, 0.1197], ["N", "2i", 0.0423, 0.3032, 0.0037], ["N", "2i", 0.0935, 0.9442, 0.3606], ["N", "2i", 0.1466, 0.9586, 0.7047], ["N", "2i", 0.1319, 0.5547, 0.3823], ["N", "2i", 0.1774, 0.8284, 0.6899], ["N", "2i", 0.2113, 0.2245, 0.4444], ["N", "2i", 0.2867, 1.0083, 0.4415], ["N", "2i", 0.263, 0.6106, 0.3092], ["N", "2i", 0.3152, 1.0101, 0.1327], ["N", "2i", 0.3266, 0.5264, 0.1181], ["N", "2i", 0.3525, 0.177, 0.4899], ["N", "2i", 0.3717, 0.1742, 0.1846], ["N", "2i", 0.4315, 0.7493, 0.7443], ["N", "2i", 0.475, 0.3483, 0.8447], ["N", "2i", 0.4666, 0.9776, 0.1673]], "relaxed_in": "r²SCAN+rVV10", "starting_structure": "a measured one from the Crystallography Open Database"}, "ground_state": {"method": "r²SCAN+rVV10", "program": "dft", "energy_above_hull_meV_per_atom": 469, "band_gap_eV": 1.71, "magnetic_order": "none"}, "notes_on_the_results": {"notes": ["Spin–orbit coupling doesn't change the gap in r²SCAN on this structure, and so is taken not to change HSE06's.", "The remaining notes are on the crystal's structure and ground state.", "The crystal's relaxation moved far from the starting structure."]}, "run_times": {"this_property": ["HSE06 single point with band energies (60 atoms, 18 k-points, bands at 6 k-points): 58 s on 32 vCPUs (Intel Xeon).", "r²SCAN single point, 2 runs (60 atoms): 6 s (18 k-points) and 25 s (80 k-points) on 16 vCPUs.", "r²SCAN single point with band energies, 2 runs (60 atoms, 18 k-points): 14 s (bands at 24 k-points) and 26 s (bands at 97 k-points) on 16 vCPUs (Intel Xeon).", "r²SCAN+SOC single point with band energies (60 atoms, 18 k-points, with a search for the band edges over many further k-points): 37 s on 16 vCPUs (Intel Xeon).", "Together these used 60 vCPU-minutes.", "Of these, the runs added for a study of the band edges with spin–orbit coupling (methods run: r²SCAN, r²SCAN+SOC) used 29 vCPU-minutes.", "A calculation may also rest on runs that weren't added for it."]}}